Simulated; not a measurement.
{"formula": "BaAgBi", "space_group": "P6_3/mmc", "property": "surface energy and work function", "of": {"face": "(1 0 -1 0)", "termination": "Ag (out of AgBi), with Bi (out of AgBi) at 1.43 Å and 2 Ba at 2.86 Å beneath it as cut"}, "method": {"name": "r²SCAN+rVV10 on a slab", "program": "dft", "known_error": "In our r²SCAN tests, work functions were 0.2 eV too low on average and up to 0.7 (37 faces of 16 crystals), and five elements' mean surface energies within 21% of measurement; compounds' are untested."}, "notes": ["The surface stress is rough: in our test on one face of a metal, it went from 0.8 to 1.9 N/m with the mesh and the thickness.", "The cut isn't flat, but goes round some atoms.", "The cut breaks 17.5 Ba–Ag (3.67 Å), 8.8 Ba–Bi (3.67 Å) and 4.4 Ag–Bi (2.86 Å) bonds per nm², for the two new faces together.", "The slab is bare and stoichiometric. A learned potential (PET-OMat) chose its cut and starting positions, from which r²SCAN+rVV10 relaxed it. A reconstruction may have been missed, and no other thickness was tried.", "The values leave out spin–orbit coupling."], "caution": "Some of these results are doubtful; see the notes after them.", "values": {"surface_energy_J_per_m2": 0.76, "work_function_eV": null, "tensile_surface_stress_averaged_over_directions_N_per_m": -0.1, "outer_atoms_move_out_from_slab_middle_A": {"Ag": -0.36}}, "structure": {"cell": {"a": 4.956, "c": 9.218}, "sites": [["Ba", "2a", 0, 0, 0], ["Ag", "2c", "1/3", "2/3", 0.25], ["Bi", "2d", "1/3", "2/3", 0.75]], "relaxed_in": "r²SCAN+rVV10", "starting_structure": "a measured one from the Crystallography Open Database", "slab": {"atoms": 24, "thickness_A": 17.2, "surface_cell": {"a": 4.96, "b": 9.22, "gamma": 90.0}}}, "ground_state": {"method": "r²SCAN+rVV10", "program": "dft", "energy_above_hull_meV_per_atom": 0, "magnetic_order": "none"}, "notes_on_the_results": {"notes": ["The crystal has next to no gap, but the slab has one of 0.29 eV, and its Fermi level is taken at the middle of that. So its levels are unreliable, and aren't given as values.", "The remaining notes are on the crystal's structure and ground state.", "The ground state's bands, in r²SCAN+rVV10, touch or overlap only slightly, and that functional can close a real gap."]}, "run_times": {"this_property": ["The learned potential PET-OMat, first guess at the structure, which DFT may not use (6 atoms): 6 s on 4 vCPUs (Intel Xeon).", "The learned potential PET-OMat, screening and relaxations of candidate slabs, 4 runs (at most 112 atoms): from 22 s (1 face) to 5.0 min (13 faces) on 16 vCPUs (AMD EPYC), summing to 6.9 min.", "r²SCAN+rVV10 relaxation in a fixed cell, 3 runs (cell with vacuum): from 37 s (24 atoms, 32 k-points, 4 steps) to 94 s (30 atoms, 24 k-points, 10 steps) on 16 vCPUs (AMD EPYC), summing to 3.1 min.", "r²SCAN+rVV10 single point, 4 runs: from 24 s (12 atoms, 616 k-points) to 50 s (24 atoms, 66 k-points, cell with vacuum) on 16 vCPUs (AMD EPYC), summing to 2.7 min.", "r²SCAN+rVV10 single point, 2 runs (6 atoms): 58 s (1,056 k-points) and 84 s (1,155 k-points) on 4 vCPUs (AMD EPYC).", "r²SCAN+rVV10 single point with band energies (24 atoms, 66 k-points, bands at 18 k-points, cell with vacuum): 55 s on 16 vCPUs (AMD EPYC).", "Together these used 3.8 vCPU-hours.", "These runs were for 3 cuts of its faces together."]}}